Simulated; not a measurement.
{"series": "Decomposition of MOBr in the gas", "what_changes": "the metal M", "about": "These values are gathered from the members' own records, and the series may have further members that aren't given here. A pair of members is compared in the methods that have both. The methods disagree on it if two put it in opposite orders, each by more than any stated margin, and it's otherwise too close to tell if one is within that margin. Signs are counted likewise. A percentage is null where the mean size is within the margin. Agreement between methods doesn't show that they're right.", "quantities": [{"quantity": "log10 of the forward rate per second of the first step of decomposition, or of a ceiling on it, at 300 °C", "methods_and_checks": ["Single points in Gaussian bases in the DFT code, on PBE0-D3(BJ) structures, for the single steps that a search with the learned potential OrbMol-v2 found likeliest. Saddles have transition-state theory's rates, and bonds that break without one a ceiling, from rejoining at every collision. The rates are for 10 Pa of the vapour in 100 Pa of N2, and are forward ones alone, so less is lost where the products rejoin. Surfaces, chains and routes of several steps aren't counted, and can be far faster. Against 5 measured rates of silanes' and aluminium alkyls' eliminations at high pressure, the rates were off by a mean factor of 18.1 in ωB97M-V, 19.8 in PBE0-D3(BJ) and 86.0 in r²SCAN-D4. As free-energy barriers, in ωB97M-V, 8 differences between them of over 0.2 eV (0.68 on average) were 29% off, and 100% had the right sign. So ωB97M-V missed our pass mark (tenfold, with differences under 50% off and 85% right in sign). No transition metal's rate was checked, nor the slowing at low pressure."], "members": [{"member": "MoOBr", "note": "In ωB97M-V at 300 °C the fastest is MoOBr → MoO + Br, which has only a ceiling. It's for single molecules, with no oligomer counted.", "ωB97M-V": -26.0, "PBE0-D3(BJ)": -26.2, "r²SCAN-D4": -26.7, "ωB97M(2)": -27.4, "CCSD(T)": -26.9}, {"member": "WOBr", "note": "In ωB97M-V at 300 °C the fastest is WOBr → WO + Br, which has only a ceiling. It's for single molecules, with no oligomer counted. Its own record has doubts.", "ωB97M-V": -23.1, "PBE0-D3(BJ)": -26.5, "r²SCAN-D4": -28.6, "ωB97M(2)": -24.7, "CCSD(T)": -23.4}], "agreement": {"margin": 0.5, "all methods": {"on_each_member's_sign": {"agree": 2, "disagree": 0}, "on_each_pair's_order": {"agree": 0, "disagree": 1}}, "PBE0-D3(BJ) against ωB97M-V": {"on_each_member's_sign": {"agree": 2, "disagree": 0}, "on_each_pair's_order": {"agree": 0, "disagree": 0, "too_close_to_tell": 1}, "mean_difference": -1.8, "mean_absolute_difference_as_percent_of_the_mean_size": 7.3, "mean_absolute_difference_in_changes_between_members_as_percent_of_their_mean_size": 110.3}, "r²SCAN-D4 against ωB97M-V": {"on_each_member's_sign": {"agree": 2, "disagree": 0}, "on_each_pair's_order": {"agree": 0, "disagree": 1}, "mean_difference": -3.1, "mean_absolute_difference_as_percent_of_the_mean_size": 12.6, "mean_absolute_difference_in_changes_between_members_as_percent_of_their_mean_size": 165.5}, "ωB97M(2) against ωB97M-V": {"on_each_member's_sign": {"agree": 2, "disagree": 0}, "on_each_pair's_order": {"agree": 1, "disagree": 0}, "mean_difference": -1.5, "mean_absolute_difference_as_percent_of_the_mean_size": 6.1, "mean_absolute_difference_in_changes_between_members_as_percent_of_their_mean_size": 6.9}, "CCSD(T) against ωB97M-V": {"on_each_member's_sign": {"agree": 2, "disagree": 0}, "on_each_pair's_order": {"agree": 1, "disagree": 0}, "mean_difference": -0.6, "mean_absolute_difference_as_percent_of_the_mean_size": 2.4, "mean_absolute_difference_in_changes_between_members_as_percent_of_their_mean_size": 20.7}}}]}